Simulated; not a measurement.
{"formula": "Ag2SnSbSe4", "space_group": "I4/mmm", "property": "Bader charges", "method": {"name": "r²SCAN+rVV10, with Bader's analysis of the density", "program": "our DFT code", "known_error": "In our tests on over 100 crystals, our DFT code's and VASP's mean charges of an element differed by 0.01 e in the median, and by about 0.3 e at most, in perchlorates, where our DFT code's match a calculation with all the electrons."}, "notes": ["A Bader charge is not an oxidation state: in a salt it's usually smaller, and in an alloy it also counts how the atoms share the space.", "Our own script averages the atoms' charges, and gives any maximum of the density on a bond between two like atoms of a non-metal or metalloid to those atoms.", "Electrons between the atoms, as in an electride, count as an atom's unless the density has a maximum there.", "The values leave out spin–orbit coupling."], "structure": {"cell": {"a": 5.713, "c": 11.324}, "sites": [["Ag", "4d", 0, 0.5, 0.25], ["Sn", "2a", 0, 0, 0], ["Sb", "2b", 0, 0, 0.5], ["Se", "4c", 0, 0.5, 0], ["Se", "4e", 0, 0, 0.2525]], "relaxed_in": "r²SCAN+rVV10", "starting_structure": "a calculated one from the Alexandria database"}, "values": {"mean_charges_e": {"Ag": 0.4, "Sn": 1.03, "Sb": 0.92, "Se": -0.69}, "mean_basin_volumes_Å3": {"Ag": 19.2, "Sn": 20.5, "Sb": 21.9, "Se": 26.0}}, "ground_state": {"method": "r²SCAN+rVV10", "program": "our DFT code", "energy_above_hull_meV_per_atom": 67, "magnetic_order": "none"}, "notes_on_the_results": {"notes": ["The remaining notes are on the crystal's structure and ground state.", "The crystal's relaxation began in space group Pmn2_1 with 16 atoms in the primitive cell, and ended within 0.03 Å of the higher symmetry of space group I4/mmm."]}, "run_times": {"this_property": ["Our DFT code, r²SCAN+rVV10 single point with Bader charges (8 atoms, 432 k-points): 28 s on 4 vCPUs (AMD EPYC)."]}}